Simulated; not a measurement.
{"formula": "MgMnSi", "space_group": "P4/nmm", "property": "magnetic moments under pressure", "method": {"name": "r²SCAN, from cells of slightly less and more volume with the shape and atoms relaxed, at 0 K", "program": "dft", "known_error": "In our tests of r²SCAN on three strongly magnetic metals, the net moment's fall with pressure was within 12% of the measured one in two of them, but three times too small in YFe₂, and in 29 crystals whose d ln m/d ln V was 1 or more, another meta-GGA found no magnetic order in half, and typically differed by a factor of two in the rest."}, "notes": ["r²SCAN can give V, Cr or Mn moments that are too large, or that the real metal lacks, and may then make it far too soft. In one test, on ten metals in which a third or more of the atoms were of those elements and had at least 1 μB, three bulk moduli were 24 to 43% below the measured ones, and the rest within 18%.", "The remaining notes are on the crystal's structure and ground state.", "r²SCAN can give a metal moments that are too large, or that the real one lacks, and can choose the wrong order.", "r²SCAN's large moments on Mn made several metals' volumes over 5% too large in our tests."], "values": {"log_moment_slope_with_log_volume": 0.86, "hydrostatic_bulk_modulus_GPa": 70.1}, "structure": {"origin_choice": 2, "cell": {"a": 3.949, "c": 6.424}, "sites": [["Mg", "2c", 0.25, 0.25, 0.3377], ["Mn", "2a", 0.75, 0.25, 0], ["Si", "2c", 0.25, 0.25, 0.7645]], "relaxed_in": "r²SCAN", "starting_structure": "a calculated one from the Alexandria database"}, "ground_state": {"method": "r²SCAN", "program": "dft", "energy_above_hull_meV_per_atom": 33, "magnetic_order": "antiferromagnetic"}, "notes_on_the_results": {"notes": ["With 2% less and more volume (steps of 0.02 in ln V), and the shape and atoms relaxed, in the same magnetic order, the pressure changes by +1.46 and −1.35 GPa, which is a bulk modulus of 70.1 GPa. Each 1% of volume changes a by 0.36% and c by 0.28%.", "The integral of the spin density's size, which is 1.28 μB per atom, changes by −1.77% when squeezed and by +1.68% when stretched, so d ln m/d ln V is 0.86."]}, "run_times": {"this_property": ["r²SCAN relaxation in a fixed cell, 5 runs (6 atoms, 968 k-points, spin-polarised): from 9 s (1 step) to 18 s (4 steps) on 16 vCPUs (AMD EPYC), summing to 67 s."]}}